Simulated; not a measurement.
{"title": "Co-reactant's ligand exchange, on α-cristobalite SiO₂(101) with 4.9 single silanols per nm²: first SiMe₂(OMe)₂ binds at O–H and loses OMe as MeOH; and in this step H₂O replaces the grafted group's OMe with OH, releasing MeOH", "sort": "co-reactant's ligand exchange", "process": "Steps of this sort occur in a co-reactant's half-cycle of atomic layer deposition. These molecules and this surface are one of many combinations that were calculated for comparison, and need not be a working process.", "equation": "O–SiMe₂(OMe)* + H₂O → O–SiMe₂(OH)* + MeOH", "notation": "A star marks what is bound to the surface. The atoms before a grafted atom count the surface's hydrogens that its ligands have taken, and it may be bonded to more. Me is methyl and OMe is methoxo.", "surface": "α-cristobalite SiO₂(101) with 4.9 single silanols per nm², carrying the product of O–H* + SiMe₂(OMe)₂ → O–SiMe₂(OMe)* + MeOH. Its Si atom is bonded to one O of the face's own", "molecules": ["SiMe₂(OMe)₂, dimethoxydimethylsilane", "H₂O, water", "MeOH, methanol"], "series": [{"series": "on several surfaces: first SiMe₂(OMe)₂ binds at X–H and loses OMe as MeOH; and in this step H₂O replaces the grafted group's OMe with OH, releasing MeOH", "what_changes": "the surface", "here": "α-cristobalite SiO₂(101) with 4.9 single silanols per nm²"}, {"series": "on α-cristobalite SiO₂(101) with 4.9 single silanols per nm²: first SiMe₂L₂ binds at O–H and loses L as HL; and in this step H₂O replaces the grafted group's L with OH, releasing HL", "what_changes": "the ligand L", "here": "OMe"}, {"series": "on α-cristobalite SiO₂(101) with 4.9 single silanols per nm²: first a precursor of Si binds at O–H and loses OMe as MeOH; and in this step H₂O replaces the grafted group's OMe with OH, releasing MeOH", "what_changes": "the rest of the precursor", "here": "SiMe₂(OMe)₂"}, {"series": "on α-cristobalite SiO₂(101) with 4.9 single silanols per nm²: first SiMe₂(OMe)₂ binds at O–H and loses OMe as MeOH; and in this step H₂O replaces the grafted group's L with OH, releasing HL", "what_changes": "which ligand L reacts", "here": "OMe"}, {"series": "on α-cristobalite SiO₂(101) with 4.9 single silanols per nm²: first SiMe₂(OMe)₂ binds at O–H and loses OMe as MeOH; and in this step H₂O replaces the grafted group's OMe with OH, releasing MeOH, with or without a helper, whose own adsorption counts in energies from the gas", "what_changes": "the helping molecule", "here": "none"}], "method": {"slab": "The slab was cut from the bulk crystal, with two sheets of tetrahedra. Its lowest layers are held at the bulk's places, and their cut bonds are capped with H. Its top was annealed with the learned potential PET-MAD-S 1.6, and r²SCAN+rVV10 then chose among several forms. The cell has r²SCAN+rVV10's own lattice constants. For this record DFT relaxed all but the 40 held atoms of the slab's 125 (Si₃₃C₃H₂₄O₆₅), in a periodic cell of 12.86 by 12.86 Å at 99° (1.63 nm²) that is 25 Å high. Any DFT that went into making the slab beforehand, as for its lattice constants, was done in our DFT code, another plane-wave PAW code.", "dft": "Plane-wave PAW DFT in VASP 6.6.1, with a cutoff of 500 eV, the Γ point alone, Gaussian smearing of 0.01 eV and a dipole correction. Each gas is one molecule in a box, at the same cutoff. The PAW datasets are VASP's C_GW_new, H_GW, O_GW_new and Si, whose projectors are applied in real space on slabs. Structures were converged on r²SCAN+rVV10's own forces, to 0.03 eV/Å unless a doubt says otherwise, by our optimiser, in which a learned potential only chooses the next point. Each energy is then a single point from a fresh start, with its total moment held at a whole number. Where a closed shell on a slab had orbitals that polarise easily, or a narrow gap, a start with opposed moments was tried too, and a triplet if that won, if the gap was narrow or, in r²SCAN+rVV10, if one atom had filled and empty levels close together. A molecule with a small gap was tried at other total moments. Other methods began from r²SCAN+rVV10's moments, and on a slab kept an open shell's total. The lowest state is given, and that search can miss a lower one. The values in HSE06-D3(BJ), rev-vdW-DF2 and RPBE are such single points on r²SCAN+rVV10's structures, and not those methods' own minima or saddles. RPBE has no dispersion term, so can put a state that dispersion binds, as it does a large adsorbed molecule, far too high. Short launches in RPBE start each run, seed its spins, and print the charges of r²SCAN+rVV10's orbitals, which they then hold still. Their energies and forces, of which VASP can warn, aren't used.", "search": "Paths were searched with the potential PET-MAD (PET-MAD-S 1.6, learned from r²SCAN without spin), with D3(BJ) added. From 3 choices of reacting atoms it relaxed 210 poses with the bonds half made, tried to climb from 32 of them to saddles, and drove the bonds from 20 other starts, and found 49 paths, repeats included. The choices were of these sorts: at the grafted Si, with the molecule's hydrogen going straight to the OMe; at the grafted Si, with the molecule's proton passed on by an OH bonded to one Si. A second learned potential made 168 further searches for saddles and relaxed 200 poses of the adsorbed gas. 4 of the lowest paths were then tried in DFT. The record gives one that runs downhill from the gas if there is one, and otherwise the lowest, preferring those without side reactions. Each saddle has a negative curvature in DFT, and was followed down on both sides. A lower path, or another reaction altogether, may exist. Any barrier between the gas and the path's start wasn't searched for in DFT.", "clusters": "A value “on a cluster” is the slab's in HSE06-D3(BJ), plus the named method's less HSE06-D3(BJ)'s on C3H16O4Si2, which is cut from each structure around the reacting atoms, with H on its 4 cut bonds. A gas is its own cluster. Those runs are PySCF's, all-electron and scalar-relativistic (X2C), with density fitting and no counterpoise correction. The functionals are in x2c-TZVPPall with added diffuse functions, and the VV10 and rVV10 terms are evaluated on densities that were converged without them. CCSD(T) is on restricted Hartree–Fock orbitals in x2c-TZVPPall, with a frozen core, and without the empty natural orbitals that MP2 and HSE06 hardly fill. MP2 adds those orbitals and the step to x2c-QZVPPall with diffuse functions, without extrapolating. Whatever the cluster leaves out, such as most of a molecule's binding by dispersion, stays the hybrid's. As a test of the cut, the change from r²SCAN+rVV10 to HSE06-D3(BJ) in the barrier differs by 0.03 eV between cluster and slab, or 2% of that value. In six other cases, ωB97M-V's values on a cluster lay a mean 0.07 eV (6%) from its values on the whole slab in our DFT code, mostly binding more, and 0.19 eV (25%) for one adsorption.", "zero_point_terms": "They are harmonic, from the vibrations of 12 atoms at and around the reacting bonds, with all the others held. Each is for r²SCAN+rVV10's own states, and needn't suit a method whose value is between others. None is given for a value whose free molecule isn't wholly among those atoms. DFT's are from central differences of 0.03 Å, which soften the turning of an X–H, so that a free H₂'s or HF's reads up to about 200i cm⁻¹. "}, "known_errors": ["This sort of step missed our check against measurements. Against 4 measured apparent activation energies, of silanes with silica's OH and of water with Al–CH₃, with zero-point terms added, r²SCAN+rVV10 was off by 0.27 eV on average (31% of their mean size), and too low in 2. On the same structures the error was 0.26 eV (30%) in HSE06-D3(BJ), 0.28 eV (33%) in rev-vdW-DF2, 0.48 eV (56%) in RPBE. Of 5 differences over 0.3 eV between those cases, r²SCAN+rVV10 had the right sign in 3, and was off by 0.45 eV (55%) on average. One reference was measured in supercritical CO₂, and one is our slope through two measured rates. No barrier of a metal precursor, or on a nitride, was checked. As a rough test of energies, one molecule's ligand exchanges in r²SCAN+rVV10 released this share of a whole cycle's measured heat, which includes the film's condensation: 72% for Al₂O₃. These checks, and any counts of repeated searches, are from calculations in our DFT code, another code. On our DFT code's structures for 81 cases, VASP's barriers and energies differed from that code's by a mean 0.016 eV in r²SCAN+rVV10 (1.4% of their mean size), by 0.009 eV or less in HSE06-D3(BJ) and RPBE (under 1%), and by 0.031 eV in rev-vdW-DF2 (3%). In the 38 quickest of 64 cases that were repeated whole, r²SCAN+rVV10's values differed by a median 0.013 eV (1%). But three of those searches ended with another path or site, and had values up to fourfold, or 1.5 eV, apart.", "In 97 random steps of this kind, searched with one potential, a second search with twice the tries found a path more than 0.1 eV lower, or one with no barrier, in 16, where barriers averaged 0.9 eV. Three slower ones hadn't ended, and neither search can find a mechanism that wasn't among its routes.", "In our DFT code, a finer k-mesh moved barriers and reaction energies by under 0.01 eV on average (under 1%), and by 0.17 eV at most.", "Energies are electronic ones, extrapolated to no smearing, with no zero-point, thermal or entropy terms and no spin–orbit coupling. They hold for this slab and coverage, and the slab's size wasn't varied for this case."], "doubts": ["Some of these results are doubtful; see the notes after them."], "reacting_bonds": {"site_and_mechanism": "at the grafted Si, with the molecule's proton passed on by an OH bonded to one Si", "bonds_to_form": ["Si112–O126", "H127–O97", "H101–O122"], "bonds_to_break": ["O126–H127", "O97–H101", "Si112–O122"]}, "outcome": "One saddle was found on the path.", "values": [{"quantity": "barrier", "definition": "The energy of the saddle less that of the adsorbed complex. The path itself starts 1.23 eV above the latter, and no barrier between those two was calculated.", "eV": {"r²SCAN+rVV10": 1.26, "CCSD(T) on a cluster": 1.53, "HSE06-D3(BJ)": 1.43, "rev-vdW-DF2": 1.25, "RPBE": 1.62, "ωB97M-V on a cluster": 1.48}, "agreement": "The slab's 3 methods with dispersion span 0.18 eV, or 14% of r²SCAN+rVV10's value.", "zero_point_term_to_add_eV": {"r²SCAN+rVV10": -0.07}}, {"quantity": "saddle's energy from the gas", "definition": "The energy of the saddle less that of the reactants apart. It's negative where the saddle lies below the gas's level.", "eV": {"r²SCAN+rVV10": 0.46, "CCSD(T) on a cluster": 0.76, "HSE06-D3(BJ)": 0.65, "rev-vdW-DF2": 0.51, "RPBE": 1.2, "ωB97M-V on a cluster": 0.7}, "agreement": "The slab's 3 methods with dispersion agree on the sign, and span 0.19 eV, or 41% of r²SCAN+rVV10's value. RPBE, without dispersion, has the same sign as r²SCAN+rVV10.", "zero_point_term_to_add_eV": {"r²SCAN+rVV10": 0.04}}, {"quantity": "reverse barrier", "definition": "The energy of the saddle less that of the path's end.", "eV": {"r²SCAN+rVV10": 1.34, "CCSD(T) on a cluster": 1.53, "HSE06-D3(BJ)": 1.5, "rev-vdW-DF2": 1.31, "RPBE": 1.62, "ωB97M-V on a cluster": 1.5}, "agreement": "The slab's 3 methods with dispersion span 0.19 eV, or 14% of r²SCAN+rVV10's value.", "zero_point_term_to_add_eV": {"r²SCAN+rVV10": -0.1}}, {"quantity": "adsorption energy", "definition": "The energy of the adsorbed complex less that of the reactants apart. It's negative where the gas binds, before it reacts. Only places near the reacting sites were searched.", "eV": {"r²SCAN+rVV10": -0.8, "CCSD(T) on a cluster": -0.77, "HSE06-D3(BJ)": -0.78, "rev-vdW-DF2": -0.73, "RPBE": -0.42, "ωB97M-V on a cluster": -0.78}, "agreement": "The slab's 3 methods with dispersion agree on the sign, and span 0.07 eV, or 9% of r²SCAN+rVV10's value. RPBE, without dispersion, has the same sign as r²SCAN+rVV10.", "zero_point_term_to_add_eV": {"r²SCAN+rVV10": 0.11}}, {"quantity": "reaction energy", "definition": "The energy of the products apart less that of the reactants apart. It's negative where the step releases energy. The surface after was relaxed from this path's end, and may not be in its lowest form.", "eV": {"r²SCAN+rVV10": -0.02, "CCSD(T) on a cluster": 0.04, "HSE06-D3(BJ)": -0.03, "rev-vdW-DF2": 0.02, "RPBE": -0.1, "ωB97M-V on a cluster": 0.01}, "agreement": "The slab's 3 methods with dispersion lie on both sides of zero, and span 0.05 eV."}, {"quantity": "reaction energy before anything leaves", "definition": "The energy of the path's end less that of the reactants apart.", "eV": {"r²SCAN+rVV10": -0.88, "CCSD(T) on a cluster": -0.77, "HSE06-D3(BJ)": -0.85, "rev-vdW-DF2": -0.8, "RPBE": -0.42, "ωB97M-V on a cluster": -0.79}, "agreement": "The slab's 3 methods with dispersion agree on the sign, and span 0.08 eV, or 9% of r²SCAN+rVV10's value. RPBE, without dispersion, has the same sign as r²SCAN+rVV10.", "zero_point_term_to_add_eV": {"r²SCAN+rVV10": 0.14}}, {"quantity": "desorption energy of what leaves", "definition": "The energy of the products apart less that of the path's end. It includes the surface's relaxation afterwards, and no barrier to it was searched for.", "eV": {"r²SCAN+rVV10": 0.85, "CCSD(T) on a cluster": 0.81, "HSE06-D3(BJ)": 0.82, "rev-vdW-DF2": 0.82, "RPBE": 0.32, "ωB97M-V on a cluster": 0.81}, "agreement": "The slab's 3 methods with dispersion agree on the sign, and span 0.03 eV, or 4% of r²SCAN+rVV10's value. RPBE, without dispersion, has the same sign as r²SCAN+rVV10."}], "rate_constants": {"about": "log₁₀ of rates in s⁻¹ over one saddle at one site, by harmonic transition-state theory. Each takes its method's energies, and r²SCAN+rVV10's quantum vibrations of the atoms that the zero-point terms cover, with those under 50 cm⁻¹ raised to that. The spread is that of the methods with dispersion. It isn't the whole error, since tunnelling, other paths, anharmonic motion and the other atoms' entropy are left out. None is given where a barrier is too low for the theory, or from a molecule that the method binds by under 3kT. They haven't been checked against measurements, and aren't rates of growth or etching.", "tables": [{"of": "From the gas over the saddle. It's for a free site and an ideal gas at 1 Torr, and holds while adsorbed molecules mostly desorb again. None is given where they would mostly fill the site.", "rates": [{"celsius": 100, "log10_per_second": {"r²SCAN+rVV10": -5.0, "CCSD(T) on a cluster": -9.0, "HSE06-D3(BJ)": -7.5, "rev-vdW-DF2": -5.7, "RPBE": -14.9, "ωB97M-V on a cluster": -8.2}, "spread_in_decades": 4.0}, {"celsius": 200, "log10_per_second": {"r²SCAN+rVV10": -3.7, "CCSD(T) on a cluster": -6.9, "HSE06-D3(BJ)": -5.7, "rev-vdW-DF2": -4.3, "RPBE": -11.6, "ωB97M-V on a cluster": -6.3}, "spread_in_decades": 3.2}, {"celsius": 300, "log10_per_second": {"r²SCAN+rVV10": -2.9, "CCSD(T) on a cluster": -5.5, "HSE06-D3(BJ)": -4.5, "rev-vdW-DF2": -3.4, "RPBE": -9.4, "ωB97M-V on a cluster": -5.0}, "spread_in_decades": 2.6}, {"celsius": 400, "log10_per_second": {"r²SCAN+rVV10": -2.3, "CCSD(T) on a cluster": -4.6, "HSE06-D3(BJ)": -3.7, "rev-vdW-DF2": -2.7, "RPBE": -7.8, "ωB97M-V on a cluster": -4.1}, "spread_in_decades": 2.3}]}, {"of": "From the adsorbed complex over the saddle. The molecule can desorb instead, so this doesn't rank gases by how readily they react.", "rates": [{"celsius": 100, "log10_per_second": {"r²SCAN+rVV10": -4.0, "CCSD(T) on a cluster": -7.6, "HSE06-D3(BJ)": -6.3, "rev-vdW-DF2": -3.8, "RPBE": -8.9, "ωB97M-V on a cluster": -7.0}, "spread_in_decades": 3.8}, {"celsius": 200, "log10_per_second": {"r²SCAN+rVV10": -0.7, "CCSD(T) on a cluster": -3.6, "HSE06-D3(BJ)": -2.5, "rev-vdW-DF2": -0.6, "RPBE": -4.5, "ωB97M-V on a cluster": -3.1}, "spread_in_decades": 3.0}, {"celsius": 300, "log10_per_second": {"r²SCAN+rVV10": 1.5, "CCSD(T) on a cluster": -0.9, "HSE06-D3(BJ)": -0.1, "rev-vdW-DF2": 1.5, "RPBE": -1.7, "ωB97M-V on a cluster": -0.5}, "spread_in_decades": 2.4}, {"celsius": 400, "log10_per_second": {"r²SCAN+rVV10": 2.9, "CCSD(T) on a cluster": 0.9, "HSE06-D3(BJ)": 1.6, "rev-vdW-DF2": 3.0, "RPBE": 0.2, "ωB97M-V on a cluster": 1.3}, "spread_in_decades": 2.1}]}, {"of": "Backwards from the path's end over the saddle. The molecule can desorb instead, so this doesn't rank gases by how readily they react.", "rates": [{"celsius": 100, "log10_per_second": {"r²SCAN+rVV10": -4.1, "CCSD(T) on a cluster": -6.8, "HSE06-D3(BJ)": -6.3, "rev-vdW-DF2": -3.8, "RPBE": -7.9, "ωB97M-V on a cluster": -6.3}, "spread_in_decades": 3.0}, {"celsius": 200, "log10_per_second": {"r²SCAN+rVV10": -0.6, "CCSD(T) on a cluster": -2.7, "HSE06-D3(BJ)": -2.3, "rev-vdW-DF2": -0.3, "RPBE": -3.6, "ωB97M-V on a cluster": -2.3}, "spread_in_decades": 2.4}, {"celsius": 300, "log10_per_second": {"r²SCAN+rVV10": 1.7, "CCSD(T) on a cluster": 0.0, "HSE06-D3(BJ)": 0.3, "rev-vdW-DF2": 1.9, "RPBE": -0.8, "ωB97M-V on a cluster": 0.3}, "spread_in_decades": 1.9}, {"celsius": 400, "log10_per_second": {"r²SCAN+rVV10": 3.3, "CCSD(T) on a cluster": 1.9, "HSE06-D3(BJ)": 2.1, "rev-vdW-DF2": 3.5, "RPBE": 1.2, "ωB97M-V on a cluster": 2.1}, "spread_in_decades": 1.6}]}]}, "notes": ["A separate search over sites and conformers found no product of this equation alone that lies more than 0.05 eV below this path's.", "HSE06-D3(BJ)'s exact exchange is on VASP's coarser grid (PRECFOCK = Fast). "], "states": {"about": "All of these are r²SCAN+rVV10's, unless a key names another method. An atom's number is its place in the cell, and a bonded neighbour is any atom within about 1.3 times the sum of the covalent radii, which at a saddle can be a mere contact. Energies count from the surface before the step, with any arriving gas far away. An imaginary wavenumber is from DFT's curvature along a direction that the optimiser's model gave, so its size is roughly a lower limit. Stiff vibrations are the harmonic ones above 1300 cm⁻¹, of the atoms around the reacting bonds alone. A slab's gap and edges are those of the whole thin slab at its k-points, surface states and underside included, so they aren't the material's own. Where a molecule has no bound empty level, its LUMO is a state of its box. The dipole is the whole cell's, and is positive where its positive end is on top. Bader's charges are from VASP's smooth valence density, in basins that critic2 found, and in tests lay up to 0.23 e from those of our DFT code (about 6% of Si's, and 10% of H's). ", "in_order": [{"state": "the surface before the step", "is": "a minimum", "lengths_Å": {"H101–O122": 4.43, "O97–H101": 0.97, "Si112–O122": 1.66}, "stiff_vibrations_per_cm": [3694], "bonded_neighbours_Å": {"O97": "H101 0.97, Si73 1.62", "H101": "O97 0.97", "Si112": "O105 1.64, O122 1.66, C113 1.85, C117 1.85", "O122": "C121 1.44, Si112 1.66"}, "bader_charges_e": {"O97": -1.5, "H101": 0.69, "Si112": 3.01, "O122": -1.38}, "gap_eV": {"r²SCAN+rVV10": 6.19, "HSE06-D3(BJ)": 7.08}, "band_edges_from_the_vacuum_eV": {"r²SCAN+rVV10": {"highest_filled": -7.34, "lowest_empty": -1.15}, "HSE06-D3(BJ)": {"highest_filled": -8.1, "lowest_empty": -1.01}}, "dipole_e_Å": 0.31}, {"state": "the arriving gas", "is": "a molecule of H₂O", "lengths_Å": {"O126–H127": 0.96}, "stiff_vibrations_per_cm": [1629, 3778, 3882], "bonded_neighbours_Å": {"O126": "H127 0.96, H128 0.96", "H127": "O126 0.96"}, "bader_charges_e": {"O126": -1.25, "H127": 0.62}, "homo_lumo_gap_eV": {"r²SCAN+rVV10": 7.19, "HSE06-D3(BJ)": 7.95}}, {"state": "the adsorbed complex", "is": "a minimum off the path, the lowest that was found with the gas whole, which may lie at another site", "energy_eV": -0.8, "lengths_Å": {"O126–H127": 0.99, "H127–O98": 1.71, "O126–H109": 1.77}, "stiff_vibrations_per_cm": [1657, 3278, 3692, 3834], "bonded_neighbours_Å": {"O98": "H102 1.00, Si74 1.63", "H109": "O106 0.98", "O126": "H128 0.96, H127 0.99", "H127": "O126 0.99"}, "bader_charges_e": {"O98": -1.52, "H109": 0.69, "O126": -1.31, "H127": 0.67, "sum over the atoms from the gas": 0.02}, "gap_eV": {"r²SCAN+rVV10": 6.29, "HSE06-D3(BJ)": 7.06}, "dipole_e_Å": 0.58}, {"state": "the path's start", "is": "a minimum", "energy_eV": 0.43, "lengths_Å": {"Si112–O126": 1.95, "H127–O97": 1.61, "H101–O122": 1.6, "O126–H127": 1.0, "O97–H101": 1.01, "Si112–O122": 1.83}}, {"state": "the saddle", "is": "a saddle", "energy_eV": 0.46, "lengths_Å": {"Si112–O126": 1.84, "H127–O97": 1.46, "H101–O122": 1.34, "O126–H127": 1.04, "O97–H101": 1.11, "Si112–O122": 1.96}, "angles_deg": {"H127–O126–Si112": 115, "O122–Si112–O126": 80, "O126–H127–O97": 159, "H101–O97–H127": 80, "O97–H101–O122": 158, "Si112–O122–H101": 107}, "imaginary_wavenumber_per_cm": 280, "stiff_vibrations_per_cm": [1361, 1619, 1820, 2527, 3493], "bonded_neighbours_Å": {"O97": "H101 1.11, Si73 1.61", "H101": "O97 1.11", "Si112": "O105 1.65, O126 1.84, O122 1.96, C113 1.87, C117 1.90", "O122": "C121 1.43, Si112 1.96", "O126": "H128 0.98, H127 1.04, Si112 1.84", "H127": "O126 1.04"}, "bader_charges_e": {"O97": -1.5, "H101": 0.66, "Si112": 3.03, "O122": -1.28, "O126": -1.45, "H127": 0.69}, "gap_eV": {"r²SCAN+rVV10": 5.23, "HSE06-D3(BJ)": 6.04}, "dipole_e_Å": 0.26}, {"state": "the path's end", "is": "a minimum", "energy_eV": -0.88, "lengths_Å": {"Si112–O126": 1.66, "H127–O97": 1.0, "H101–O122": 0.98, "O126–H127": 1.62, "O97–H101": 1.87, "Si112–O122": 3.74}, "stiff_vibrations_per_cm": [1421, 3101, 3507, 3512], "bonded_neighbours_Å": {"O97": "H127 1.00, Si73 1.61", "H101": "O122 0.98", "Si112": "O105 1.65, O126 1.66, C113 1.84, C117 1.85", "O122": "H101 0.98, C121 1.43", "O126": "H128 0.98, Si112 1.66", "H127": "O97 1.00"}, "bader_charges_e": {"O97": -1.52, "H101": 0.65, "Si112": 3.01, "O122": -1.2, "O126": -1.49, "H127": 0.71}, "gap_eV": {"r²SCAN+rVV10": 5.73, "HSE06-D3(BJ)": 6.81}, "dipole_e_Å": 0.18}, {"state": "the surface after the step", "is": "a minimum", "lengths_Å": {"Si112–O126": 1.65, "H127–O97": 0.98, "O126–H127": 1.67}, "stiff_vibrations_per_cm": [3320, 3528], "bonded_neighbours_Å": {"O97": "H127 0.98, Si73 1.60", "Si112": "O126 1.65, O105 1.66, C113 1.85, C117 1.85", "O126": "H128 0.98, Si112 1.65", "H127": "O97 0.98"}, "bader_charges_e": {"O97": -1.55, "Si112": 3.01, "O126": -1.48, "H127": 0.73}, "gap_eV": {"r²SCAN+rVV10": 6.24, "HSE06-D3(BJ)": 7.06}, "band_edges_from_the_vacuum_eV": {"r²SCAN+rVV10": {"highest_filled": -7.58, "lowest_empty": -1.34}, "HSE06-D3(BJ)": {"highest_filled": -8.26, "lowest_empty": -1.2}}, "dipole_e_Å": 0.14}, {"state": "the leaving gas", "is": "a molecule of CH₄O", "lengths_Å": {"H101–O122": 0.96}, "stiff_vibrations_per_cm": [1354, 3793], "bonded_neighbours_Å": {"H101": "O122 0.96", "O122": "H101 0.96, C121 1.42"}, "bader_charges_e": {"H101": 0.61, "O122": -1.17}, "homo_lumo_gap_eV": {"r²SCAN+rVV10": 6.38, "HSE06-D3(BJ)": 7.04}}]}, "structures": {"about": "Positions in Å of the reacting groups and the atoms that hold them, with the vacuum along +z. The slab is periodic in its plane, so two bonded atoms may be printed a cell apart. The minima and saddles are r²SCAN+rVV10's.", "the path's start": "Si73 4.85 7.39 12.33; O97 4.77 7.90 13.87; H101 4.21 8.70 14.16; O105 4.82 11.70 14.23; Si112 5.24 10.89 15.62; C113 4.50 11.54 17.21; C117 7.01 11.58 15.76; C121 3.21 8.99 16.24; O122 3.81 9.81 15.24; H123 3.95 8.41 16.79; H124 2.53 8.29 15.75; H125 2.63 9.60 16.94; O126 6.14 9.16 15.64; H127 5.74 8.48 15.02; H128 7.09 9.19 15.41", "the saddle": "Si73 4.84 7.42 12.34; O97 4.76 7.97 13.85; H101 4.16 8.80 14.27; O105 4.85 11.63 14.20; Si112 5.33 10.84 15.57; C113 4.55 11.35 17.19; C117 7.06 11.61 15.73; C121 3.15 8.91 16.16; O122 3.77 9.72 15.16; H123 3.90 8.35 16.74; H124 2.50 8.19 15.67; H125 2.56 9.52 16.84; O126 6.15 9.19 15.47; H127 5.71 8.52 14.82; H128 7.11 9.19 15.27", "the path's end": "Si73 4.84 7.42 12.42; O97 4.64 7.99 13.92; H101 3.27 8.96 14.74; O105 5.03 11.61 14.27; Si112 6.00 11.11 15.51; C113 5.05 11.33 17.07; C117 7.63 11.99 15.46; C121 1.79 8.47 15.93; O122 2.66 9.43 15.33; H123 2.37 7.69 16.44; H124 1.14 8.00 15.18; H125 1.18 8.99 16.66; O126 6.27 9.48 15.30; H127 5.33 8.52 14.41; H128 7.17 9.18 15.04"}, "notes_on_the_results": {"doubts": ["The path's start lies 1.23 eV above the adsorbed complex. No path up to it was converged, so a higher saddle may lie there. Or a much easier way may start from that complex."]}, "run_times": ["search for the lowest product with the learned potential PET-MAD and D3(BJ), 2 runs (128 to 131 atoms): 592 to 834 s each on 16 vCPUs (AMD EPYC).", "first guesses at the step's saddles with the learned potential PET-MAD and D3(BJ), 2 runs (128 to 131 atoms): 545 to 696 s each on 16 vCPUs (AMD EPYC).", "relaxations with a learned potential, and not DFT, 3 runs (122 to 128 atoms): 38 to 59 s each on one shared H100.", "checks of the proposed structures with the learned potential PET-MAD and D3(BJ), 3 runs (128 to 131 atoms): 67 to 180 s each on 8 vCPUs (AMD EPYC, Intel Xeon).", "search for the step's paths with the learned potential PET-MAD and D3(BJ) (128 atoms): 4,986 s on 16 vCPUs (AMD EPYC).", "searches for saddles and their ends with a learned potential, and not DFT, 3 runs (128 atoms): 41 to 44 s each on one shared H100.", "single points of a molecule or a capped cluster in HSE06-D3(BJ), ωB97M-V, r²SCAN+rVV10, in a triple-zeta basis, in PySCF, 7 runs (3 to 25 atoms): 15 to 267 s each on 8 vCPUs (AMD EPYC).", "CCSD(T) of a molecule or a capped cluster in a triple-zeta basis, with MP2 in a quadruple-zeta one, in PySCF, 5 runs (19 to 25 atoms): 349 to 1,640 s each on 16 vCPUs (AMD EPYC, Intel Xeon).", "CCSD(T) of a molecule or a capped cluster in a triple-zeta basis, with MP2 in a quadruple-zeta one, in PySCF, 2 runs (3 to 6 atoms): 9 to 13 s each on 8 vCPUs (AMD EPYC)."]}